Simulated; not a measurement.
{"material": "amorphous Zn₄₄In₃₅Si₂₁ oxide", "family": "amorphous oxide semiconductors", "design": {"base": "Zn", "second": "Si", "second_percent": 21, "third": "In", "third_percent": 35, "fourth": null, "fourth_percent": 0}, "nominal_atomic_percent": {"In": 14.68, "O": 58.07, "Si": 8.81, "Zn": 18.45}, "method": "One cell of this glass, which learned potentials quenched from the melt and DFT then relaxed. One cell's values scatter about the glass's. Springs kept the hot anions from pairing. So fast a quench leaves more disorder than a real glass has, and the composition may really crystallise or unmix. VASP then calculated the cells in r²SCAN+rVV10 at one k-point, without spin. A cell counts as relaxed if no force is over 0.15 eV/Å. A learned potential proposes how the ions follow a strain or a field, and directions in which it slides are pinned. That can leave one cell's modulus a fifth too high. The moduli are Voigt's averages, an upper bound. Neighbours are counted within 1.32 times the cation's usual distance to its three nearest anions, and their means are over the cations. The mean bond length averages each kind of bond's median. The formation energy is from the elements' crystals and molecules, whose runs had their own cutoff and k-meshes, with no correction. The electrons' responses are plain r²SCAN's. The spectrum is of independent electrons on a finer mesh, with the empty bands raised by HSE06's shift. Tauc's line is fitted where α is 30,000 to 200,000 per cm, and no gap is given where it ends well below the cells' lowest transitions. The index is at 633 nm, from ε∞ in a finite field, with that spectrum's dispersion.", "check_against_measurements": {"summary": "Against measurements on dense films and bulk glasses of oxides and oxynitrides, this method's mean error, and its root-mean-square error in a change, were: density 1% low and 5% (45 cases); Young's modulus 18% low and 21% (29 cases); index 1% high and 3% (34 cases); dielectric constant κ 3% low and 37% (76 cases); Tauc gap 13% low and 23% (31 cases, and 1 with no value). Over amorphous materials of all sorts, they were 1% high and 2% for 50 bond lengths, and 1% high and 13% for 53 coordination numbers. No formation energy or thermal conductivity was compared.", "properties": {"density": {"bar": "met", "least_change_taken_as_resolved": "12%"}, "Young's modulus": {"bar": "missed, with an error in a change of 21% (23% among films), against a bar of 11% and 64% for predicting no change", "least_change_taken_as_resolved": "26%"}, "refractive index": {"bar": "missed, with an error in a change of 4.1% among films, against a bar of 3.5% and 19% for predicting no change", "least_change_taken_as_resolved": "7%"}, "dielectric constant κ": {"bar": "missed, with an error in a change of 37% (45% among films), against a bar of 15% and 90% for predicting no change", "least_change_taken_as_resolved": "57%"}, "mean bond length": {"bar": "missed, with an error in a change of 2.7% among films, against a bar of 2% and 22% for predicting no change", "least_change_taken_as_resolved": "4%"}, "mean coordination number": {"bar": "missed, with an error in a change of 13% (15% among films), against a bar of 10% and 69% for predicting no change", "least_change_taken_as_resolved": "17%"}}}, "atoms_in_the_cell": {"In": 16, "O": 59, "Si": 8, "Zn": 19}, "density_g_per_cm3": 5.454, "youngs_modulus_gpa": 78.076, "mean_coordination": 4.744, "mean_bond_length_angstrom": 2.007, "formation_energy_ev_per_atom": -1.978, "bulk_modulus_gpa": 93.359, "shear_modulus_gpa": 28.691, "failures": [], "structure_from_the_learned_potential": {"cubic_cell_side_angstrom": 10.923, "positions_angstrom": {"In": [[9.555, 6.42, 4.664], [2.584, 3.323, 3.706], [7.961, 3.959, 6.945], [9.13, 0.7, 6.009], [7.672, 5.287, 9.917], [3.322, 2.987, 9.168], [3.883, 0.265, 4.15], [6.145, 10.227, 0.226], [1.817, 1.262, 6.304], [5.604, 3.594, 1.545], [6.807, 9.927, 8.185], [2.075, 6.374, 6.851], [10.725, 9.675, 8.089], [4.94, 3.387, 6.267], [10.401, 2.252, 8.999], [8.2, 0.183, 2.936]], "O": [[5.104, 9.635, 4.301], [1.401, 3.971, 2.205], [7.528, 4.146, 0.69], [2.282, 6.826, 2.698], [6.724, 0.802, 9.642], [0.644, 8.11, 6.95], [8.874, 7.563, 6.207], [7.393, 1.878, 1.849], [7.651, 7.1, 3.71], [3.956, 2.425, 2.228], [6.797, 2.543, 5.911], [9.712, 2.601, 7.065], [6.206, 8.642, 6.588], [10.446, 4.145, 9.762], [8.584, 5.619, 8.102], [1.833, 9.344, 9.248], [0.826, 8.609, 1.268], [10.159, 8.126, 9.465], [2.756, 1.388, 10.907], [7.143, 3.395, 8.851], [9.005, 1.771, 4.208], [10.162, 0.448, 2.015], [2.78, 7.567, 5.147], [5.159, 9.635, 9.426], [0.192, 10.878, 6.333], [8.873, 4.48, 5.032], [10.83, 0.31, 9.597], [10.569, 6.642, 2.847], [0.68, 6.011, 0.314], [3.352, 7.217, 10.563], [0.737, 8.903, 3.718], [5.141, 2.833, 10.507], [7.55, 8.031, 8.926], [9.608, 3.457, 2.04], [5.646, 5.994, 9.79], [2.345, 0.547, 2.6], [0.876, 2.481, 4.722], [5.655, 7.734, 0.953], [6.123, 4.074, 3.496], [7.033, 9.599, 2.074], [3.273, 5.057, 4.577], [9.066, 2.033, 10.72], [0.309, 5.572, 5.938], [4.818, 6.949, 3.612], [2.191, 4.281, 10.219], [4.928, 2.09, 8.084], [4.433, 5.334, 1.127], [8.713, 10.557, 7.73], [2.866, 10.385, 5.817], [3.785, 7.445, 7.543], [1.722, 1.879, 8.285], [8.446, 6.961, 0.229], [8.348, 9.655, 10.743], [6.18, 5.397, 6.419], [3.587, 2.114, 5.175], [0.97, 6.092, 8.646], [4.579, 10.885, 1.47], [3.577, 4.476, 7.506], [8.418, 10.156, 4.7]], "Si": [[4.763, 6.618, 0.137], [6.072, 2.235, 9.284], [3.415, 1.085, 1.417], [3.305, 6.565, 3.987], [8.467, 2.844, 1.048], [0.873, 7.71, 2.621], [8.66, 8.199, 10.084], [0.816, 5.08, 9.885]], "Zn": [[7.629, 3.121, 4.143], [0.791, 10.317, 2.325], [2.513, 5.12, 1.112], [1.153, 7.877, 10.404], [1.281, 9.196, 5.527], [4.313, 8.699, 5.986], [7.293, 7.01, 7.228], [10.654, 3.759, 5.687], [5.288, 8.658, 2.695], [7.584, 7.621, 1.846], [1.88, 0.232, 9.715], [3.616, 8.581, 9.113], [6.25, 5.799, 4.319], [10.615, 2.143, 3.113], [4.879, 5.913, 7.962], [7.449, 8.628, 5.073], [10.212, 6.718, 7.566], [9.579, 0.164, 0.137], [10.709, 4.991, 1.771]]}}, "structure_relaxed_by_dft": {"cubic_cell_side_angstrom": 10.895, "positions_angstrom": {"In": [[9.502, 6.42, 4.628], [2.619, 3.37, 3.716], [7.979, 3.952, 6.938], [9.018, 0.775, 6.023], [7.681, 5.238, 9.902], [3.349, 2.914, 9.173], [3.866, 0.269, 4.145], [6.116, 10.106, 0.243], [1.791, 1.281, 6.288], [5.602, 3.562, 1.576], [6.767, 9.908, 8.166], [2.014, 6.41, 6.735], [10.667, 9.679, 8.035], [5.027, 3.228, 6.31], [10.401, 2.253, 8.992], [8.195, 0.187, 2.946]], "O": [[5.102, 9.631, 4.311], [1.46, 4.002, 2.184], [7.512, 4.158, 0.732], [2.242, 6.873, 2.657], [6.767, 0.749, 9.722], [0.6, 8.117, 6.886], [8.814, 7.548, 6.182], [7.377, 1.905, 1.891], [7.596, 7.074, 3.701], [3.956, 2.393, 2.241], [6.903, 2.422, 5.931], [9.726, 2.63, 7.059], [6.152, 8.607, 6.596], [10.415, 4.145, 9.756], [8.572, 5.607, 8.092], [1.83, 9.303, 9.17], [0.784, 8.617, 1.217], [10.126, 8.088, 9.388], [2.737, 1.369, 10.887], [7.153, 3.341, 8.838], [9.033, 1.786, 4.188], [10.116, 0.464, 1.989], [2.742, 7.682, 5.08], [5.109, 9.618, 9.386], [0.138, 0.007, 6.293], [8.827, 4.476, 5.012], [10.794, 0.299, 9.574], [10.491, 6.63, 2.789], [0.702, 6.021, 0.266], [3.364, 7.171, 10.529], [0.622, 8.898, 3.677], [5.155, 2.799, 10.504], [7.51, 8.018, 8.906], [9.616, 3.462, 2.044], [5.663, 5.967, 9.747], [2.327, 0.53, 2.601], [0.915, 2.499, 4.69], [5.674, 7.74, 0.923], [6.044, 4.016, 3.564], [7.044, 9.562, 2.098], [3.12, 5.152, 4.631], [9.043, 2.049, 10.702], [0.278, 5.585, 5.845], [4.783, 6.918, 3.591], [2.206, 4.26, 10.172], [4.982, 1.936, 8.106], [4.476, 5.324, 1.136], [8.663, 10.568, 7.736], [2.83, 10.385, 5.804], [3.75, 7.342, 7.485], [1.719, 1.858, 8.282], [8.452, 6.909, 0.221], [8.337, 9.584, 10.752], [6.184, 5.329, 6.416], [3.612, 2.119, 5.16], [0.977, 6.036, 8.549], [4.557, 10.815, 1.471], [3.655, 4.306, 7.511], [8.296, 10.191, 4.746]], "Si": [[4.791, 6.596, 0.124], [6.105, 2.165, 9.309], [3.405, 1.06, 1.423], [3.246, 6.623, 3.96], [8.459, 2.854, 1.07], [0.807, 7.717, 2.574], [8.641, 8.154, 10.049], [0.838, 5.065, 9.822]], "Zn": [[7.627, 3.107, 4.12], [0.772, 10.311, 2.265], [2.543, 5.165, 1.067], [1.128, 7.873, 10.336], [1.21, 9.24, 5.462], [4.282, 8.695, 5.981], [7.247, 6.978, 7.221], [10.628, 3.757, 5.625], [5.324, 8.621, 2.725], [7.609, 7.591, 1.837], [1.877, 0.204, 9.686], [3.609, 8.509, 9.045], [6.203, 5.767, 4.351], [10.632, 2.134, 3.098], [4.836, 5.815, 7.942], [7.392, 8.614, 5.066], [10.159, 6.724, 7.549], [9.508, 0.166, 0.11], [10.717, 4.978, 1.731]]}}, "run_times": ["melt and quench on the learned potential PET-MAD-S 1.6 (with VASP's single points, to correct its pressure), 6 runs (98 to 102 atoms): 3,031 to 19,544 s each on 16 vCPUs (AMD EPYC).", "r²SCAN+rVV10 relaxation in VASP, 6 runs (98 to 102 atoms): 812 to 3,543 s each on 16 vCPUs (AMD EPYC, Intel Xeon).", "r²SCAN response to a field in VASP, 4 runs (98 to 102 atoms): 2,586 to 3,495 s each on 16 vCPUs (AMD EPYC).", "r²SCAN+rVV10 force constants in VASP, 4 runs (98 to 102 atoms): 1,489 to 2,885 s each on 16 vCPUs (AMD EPYC, Intel Xeon).", "r²SCAN+rVV10 elastic constants in VASP, 6 runs (98 to 102 atoms): 1,768 to 6,536 s each on 16 vCPUs (AMD EPYC, Intel Xeon).", "HSE06 levels in VASP, 4 runs (98 to 102 atoms): 262 to 455 s each on 16 vCPUs (AMD EPYC).", "r²SCAN optical spectrum in VASP, 4 runs (98 to 102 atoms): 1,489 to 3,052 s each on 16 vCPUs (AMD EPYC, Intel Xeon)."]}